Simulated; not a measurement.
{"formula": "GeSCl2", "space_group": "Pnna", "property": "effective masses", "method": {"name": "r²SCAN+rVV10 without spin–orbit coupling or phonons, as the bare bands' conductivity masses, averaged over each edge's carriers at 300 K", "program": "The DFT code and BoltzTraP2 26.3.1", "known_error": "We have no test on bands as narrow as its holes', whose masses depend strongly on the functional, and whose real carriers often hop as small polarons, while in our tests the electrons' masses of 12 semiconductors were 8% off HSE06's."}, "notes": ["A carrier's mass is the harmonic mean over directions.", "The distance to the next band is the least at one k-point, among the states within 0.1 eV of the edge.", "Coordinates of k are in the reciprocal axes of the conventional cell.", "The remaining notes are on the crystal's structure and ground state.", "The gap of a halide in r²SCAN+rVV10 is typically 25 to 35% too narrow, by our tests."], "structure": {"cell": {"a": 5.54, "b": 5.161, "c": 15.007}, "sites": [["Ge", "4c", 0.25, 0, 0.1731], ["S", "4d", 0.0007, 0.25, 0.25], ["Cl", "8e", 0.015, 0.7218, 0.4097]], "relaxed_in": "r²SCAN+rVV10", "starting_structure": "a calculated one from the Alexandria database"}, "values": {"electron_mass_mₑ": 0.67, "electron_masses_by_direction_mₑ": {"along b": 0.6, "along a": 0.67, "along c": 0.76}, "electron_density_of_states_mass_mₑ": 0.67, "effective_density_of_conduction_states_at_300_K_per_cm3": 1.4e+19, "conduction_bottom_at": "Γ", "distance_to_the_next_conduction_band_eV": 0.0, "hole_mass_mₑ": 4.0, "hole_masses_by_direction_mₑ": {"along b": 2.0, "along a": 7.2, "along c": 7.8}, "hole_density_of_states_mass_mₑ": 5.3, "effective_density_of_valence_states_at_300_K_per_cm3": 3.1e+20, "valence_top_at": "zone-boundary point k = (0.5, 0.5, 0.5)", "distance_to_the_next_valence_band_eV": 0.0}, "ground_state": {"method": "r²SCAN+rVV10", "program": "dft", "energy_above_hull_meV_per_atom": 8, "magnetic_order": "none"}, "run_times": {"this_property": ["r²SCAN+rVV10 single point with band energies, 6 runs (16 atoms, 24 k-points): from 8 s (bands at 68 k-points) to 18 s (bands at 320 k-points) on 16 vCPUs, summing to 78 s.", "r²SCAN+rVV10 single point with band energies (16 atoms, 24 k-points, bands at 1 k-point): 19 s on 4 vCPUs (Intel Xeon).", "BoltzTraP2, band interpolation and Boltzmann transport (16 atoms, 8 bands, 487 irreducible k-points): 10 s on 4 vCPUs (AMD EPYC).", "Together these used 23 vCPU-minutes."]}}